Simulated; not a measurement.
{"material": "amorphous As₁₆Se₄₈S₂₆Te₁₀", "nominal_atomic_percent": {"As": 16.0, "S": 26.0, "Se": 48.0, "Te": 10.0}, "how_its_cells_were_made": "A learned potential (a NEP) cooled 6 melts of about 100 atoms (starting temperature 1200 K) at 0.7 K/ps, under 0.3 GPa, and another, PET-MAD, annealed them. VASP, in r²SCAN+rVV10 without spin, then relaxed each glass's atoms and volume at 0 K. The melts were cooled under a load, which was chosen to bring six trial glasses near their measured densities. So fast a quench leaves more disorder than a real glass has, and the composition may really crystallise or unmix.", "cell": "Number 5 of 5. One cell's values scatter about the glass's.", "atoms_in_the_cell": {"As": 16, "S": 26, "Se": 48, "Te": 10}, "structure": {"method": "A learned potential's quench, last relaxed in r²SCAN+rVV10 by our DFT code.", "cubic_cell_side_angstrom": 14.416, "positions_angstrom": {"As": [[11.79, 13.53, 6.97], [9.88, 7.55, 5.17], [9.29, 10.13, 2.55], [7.96, 7.61, 8.36], [6.52, 5.68, 10.66], [8.0, 13.67, 10.58], [0.53, 2.36, 11.45], [12.27, 6.51, 10.84], [0.66, 11.31, 2.71], [9.06, 0.8, 2.48], [2.62, 13.49, 6.96], [10.3, 8.31, 13.55], [1.98, 2.49, 8.05], [2.24, 10.92, 9.17], [8.9, 12.23, 7.56], [2.98, 10.62, 4.93]], "S": [[0.24, 2.14, 0.45], [6.03, 8.51, 0.91], [3.5, 12.3, 1.16], [0.77, 5.0, 2.47], [6.66, 2.22, 14.06], [5.81, 14.32, 2.46], [14.04, 7.9, 10.7], [9.24, 4.08, 12.04], [14.12, 9.64, 1.47], [5.82, 3.53, 10.42], [11.22, 2.54, 6.37], [0.06, 1.67, 7.09], [9.89, 14.18, 8.16], [9.37, 9.75, 4.8], [12.6, 2.82, 3.13], [12.13, 7.37, 4.83], [3.83, 12.72, 5.18], [7.04, 4.51, 4.01], [5.52, 3.92, 13.72], [8.58, 6.84, 13.66], [4.48, 3.5, 12.0], [13.26, 0.82, 11.73], [8.18, 5.48, 9.09], [13.24, 1.05, 3.88], [6.02, 9.19, 2.92], [14.27, 13.13, 1.65]], "Se": [[9.05, 10.37, 13.62], [0.72, 1.4, 4.94], [0.88, 10.72, 6.15], [5.94, 11.48, 13.04], [2.68, 4.23, 1.61], [4.63, 6.82, 1.14], [1.6, 7.68, 13.29], [6.87, 7.42, 6.19], [4.02, 0.05, 1.24], [8.18, 4.54, 5.84], [6.08, 13.63, 11.96], [3.67, 3.2, 3.48], [7.58, 13.85, 1.16], [10.89, 13.79, 1.75], [13.67, 11.59, 4.62], [10.33, 5.38, 1.89], [1.68, 1.44, 13.4], [0.58, 5.56, 13.17], [10.73, 3.4, 4.48], [10.23, 7.89, 7.55], [3.65, 11.59, 13.48], [12.88, 10.67, 14.31], [10.7, 12.01, 3.29], [10.44, 8.1, 11.15], [3.87, 12.68, 8.87], [7.03, 11.11, 2.56], [11.77, 4.27, 7.75], [0.83, 11.73, 11.0], [9.95, 13.63, 12.16], [3.24, 9.62, 10.93], [0.54, 5.06, 6.01], [8.32, 6.64, 1.42], [8.7, 14.16, 4.63], [1.96, 1.06, 10.03], [3.69, 1.25, 6.89], [7.98, 11.47, 9.67], [6.89, 1.11, 5.39], [4.8, 6.72, 9.34], [10.64, 11.45, 12.1], [1.49, 6.21, 7.79], [11.13, 11.22, 7.31], [5.31, 8.9, 10.12], [7.51, 2.55, 7.06], [0.02, 12.4, 13.99], [12.68, 5.86, 13.19], [11.99, 2.85, 9.59], [13.59, 13.49, 8.55], [3.79, 9.36, 6.85]], "Te": [[1.36, 6.66, 4.08], [9.6, 2.35, 10.39], [2.44, 8.17, 1.22], [14.34, 8.22, 8.34], [12.42, 1.62, 13.81], [11.98, 7.25, 2.41], [13.02, 11.27, 9.75], [8.94, 3.04, 14.18], [6.23, 9.87, 6.21], [4.74, 5.11, 4.72]]}}, "density": {"method": "The volume that VASP's r²SCAN+rVV10 gave after the learned potential's quench.", "known_error": "It was about 4% under the measured density in 32 chalcogenide glasses and films.", "g_per_cm3": 3.93}, "thermal_conductivity": {"method": "Calculated by the harmonic theory of Allen and Feldman, in r²SCAN+rVV10 without spin, by our plane-wave PAW DFT code. That relaxed the cell's atoms again at its volume, to 0.003 eV/Å, and found its force constants by perturbation theory, at 300 eV and Γ. They were interpolated to 4×4×4 wavevectors, with the long-ranged forces of the Born charges. A mode's diffusivity sums its couplings to the others by the heat flux, and we gave that sum's delta function a Gaussian's standard deviation of 0.4 meV, which is four spacings of the lower half of the modes. The modes have Bose–Einstein statistics, and the structure is frozen at every temperature. Anharmonicity, the long free paths of sound waves, any electrons' heat and a film's interfaces are left out.", "known_error": "It usually reads low, and it failed its check on changes. For about 35 chalcogenide glasses and films at room temperature, it gave a median of about 0.75 of the measured value, and 0.6 to 1.15 for eight in ten. Most bulk selenides read about 0.7, as did Ge₂Sb₂Te₅, the best-measured film, while one laboratory's films and two Te-rich glasses mostly read high. It followed the changes among bulk Ge–Ga–Se glasses, but among like tellurides it did worse than assuming none. Other temperatures are unchecked, and many such glasses soften or crystallise below 600 K.", "cautions": ["Some of these results are doubtful; see the notes after them."], "at_300_k_w_per_m_k": 0.122, "along_x_y_and_z_at_300_k_w_per_m_k": [0.12, 0.111, 0.134], "by_temperature_w_per_m_k": {"100 K": 0.113, "150 K": 0.118, "200 K": 0.12, "250 K": 0.121, "300 K": 0.122, "400 K": 0.122, "500 K": 0.122, "600 K": 0.123}, "notes_on_the_results": {"cautions": ["In this cell, some interpolated modes away from Γ are imaginary, and are left out."]}}, "dielectric_response": {"method": "Perturbation theory in r²SCAN+rVV10 by our DFT code, on one shifted k-point, with the ions' part from the harmonic modes at Γ. One soft mode can dominate that part in a cell.", "known_error": "These weren't checked against measurements, and defect levels in a quenched cell's gap can inflate them. In 99 chalcogenide cells the electronic constant was a median 6% above that of a method in VASP, and the static one 9%.", "electronic_dielectric_constant": 7.39, "static_dielectric_constant": 11.6, "mean_born_charges_e": {"As": 1.65, "S": -0.72, "Se": -0.29, "Te": 0.63}}, "notes_on_the_results": {"remarks": ["One melt gave no relaxation. The relaxation stalled."]}, "run_times": ["r²SCAN+rVV10 relaxation, perturbation theory with a field and Allen–Feldman sums in our DFT code (100 atoms): 1,159 s on 16 vCPUs (AMD EPYC)."]}